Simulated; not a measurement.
{"material": "amorphous Zr₆₃Al₃₇ oxide", "nominal_atomic_percent": {"Al": 13.14, "O": 64.48, "Zr": 22.38}, "how_its_cells_were_made": "The learned potential PET-MAD-S 1.6 cooled 6 melts of about 101 atoms (starting temperature 3300 to 4000 K) at 72 to 88 K/ps, with its pressure corrected to DFT's, to 45% of their starting temperature, and then to 300 K in a few ps. VASP, in r²SCAN+rVV10 without spin, then relaxed each glass's atoms and volume at 0 K. Springs kept the hot anions from pairing. So fast a quench leaves more disorder than a real glass has, and the composition may really crystallise or unmix.", "cell": "Number 1 of 6. One cell's values scatter about the glass's.", "atoms_in_the_cell": {"Al": 14, "O": 67, "Zr": 23}, "structure": {"method": "A learned potential's quench, last relaxed in r²SCAN+rVV10 by our DFT code.", "cubic_cell_side_angstrom": 10.699, "positions_angstrom": {"Al": [[3.99, 3.64, 6.53], [2.49, 0.6, 2.83], [1.94, 8.69, 1.16], [0.19, 2.24, 2.57], [10.29, 7.28, 0.3], [5.25, 7.86, 1.74], [7.37, 6.64, 6.57], [4.39, 2.47, 0.96], [1.59, 1.0, 10.66], [3.12, 4.15, 9.63], [3.79, 9.21, 4.7], [8.46, 5.88, 2.47], [3.65, 1.5, 8.68], [7.08, 8.42, 4.01]], "O": [[2.78, 5.35, 3.65], [5.07, 0.8, 0.84], [10.27, 10.47, 5.36], [5.89, 3.18, 1.84], [3.87, 8.82, 8.32], [9.38, 10.1, 3.14], [6.11, 5.88, 5.5], [6.78, 5.33, 9.28], [6.11, 2.91, 10.05], [0.31, 1.79, 9.77], [9.25, 3.39, 8.62], [1.49, 6.9, 0.52], [8.59, 7.84, 0.16], [6.02, 7.51, 7.58], [8.06, 7.54, 2.85], [3.09, 1.9, 10.33], [1.21, 3.72, 2.42], [3.28, 5.27, 6.33], [9.71, 2.82, 1.26], [3.55, 8.1, 1.57], [4.67, 3.88, 4.62], [1.84, 9.65, 2.7], [3.43, 7.49, 5.29], [2.08, 9.78, 5.25], [7.03, 10.19, 4.15], [6.46, 9.34, 1.69], [0.05, 10.16, 7.82], [7.62, 1.49, 8.64], [1.19, 1.13, 1.61], [0.36, 5.38, 7.27], [10.1, 5.93, 1.79], [0.39, 8.05, 9.35], [8.01, 10.36, 6.84], [0.64, 4.43, 4.99], [10.67, 7.83, 5.64], [3.3, 5.83, 8.98], [5.32, 8.11, 3.73], [1.04, 7.12, 3.61], [7.86, 7.98, 5.52], [2.41, 0.54, 7.89], [2.88, 2.41, 5.83], [8.22, 2.54, 6.04], [8.86, 10.66, 10.27], [3.56, 3.2, 8.23], [8.53, 7.36, 7.89], [10.68, 2.05, 6.88], [1.99, 9.95, 10.48], [10.64, 8.68, 1.41], [6.83, 2.01, 3.94], [5.73, 3.43, 6.92], [9.46, 2.11, 3.62], [7.86, 4.79, 1.15], [4.03, 10.56, 3.52], [1.42, 4.31, 9.97], [3.52, 2.12, 2.52], [5.44, 6.0, 2.35], [8.1, 4.95, 6.63], [6.64, 9.41, 9.44], [7.59, 0.96, 1.52], [5.77, 7.04, 0.19], [3.96, 4.18, 0.45], [10.03, 5.79, 9.92], [1.93, 7.45, 7.41], [5.17, 0.68, 8.56], [1.4, 1.55, 4.0], [8.05, 4.6, 3.68], [4.87, 9.78, 5.95]], "Zr": [[5.91, 4.94, 0.54], [5.92, 9.82, 7.51], [6.8, 3.81, 5.15], [9.95, 3.87, 6.41], [9.41, 8.81, 6.84], [0.32, 9.08, 3.87], [1.88, 9.29, 8.53], [8.64, 9.56, 1.36], [7.9, 2.92, 2.27], [5.82, 0.48, 2.76], [4.61, 6.1, 4.18], [6.68, 0.64, 10.25], [1.13, 6.21, 8.94], [1.41, 0.83, 6.05], [3.99, 7.0, 7.45], [7.12, 3.5, 8.39], [8.5, 0.75, 4.85], [1.36, 5.74, 2.18], [2.69, 3.31, 3.97], [10.21, 3.84, 10.33], [7.18, 7.42, 9.52], [9.58, 1.02, 8.59], [1.45, 6.29, 5.55]]}}, "density": {"method": "The volume that VASP's r²SCAN+rVV10 gave after the learned potential's quench.", "known_error": "It was 4% from the measured density (root mean square) in 45 oxide glasses and dense films.", "g_per_cm3": 4.81}, "thermal_conductivity": {"method": "Calculated by the harmonic theory of Allen and Feldman, in r²SCAN+rVV10 without spin, by our plane-wave PAW DFT code. That relaxed the cell's atoms again at its volume, to 0.003 eV/Å, and found its force constants by perturbation theory, at 500 eV and Γ. They were interpolated to 4×4×4 wavevectors, with the long-ranged forces of the Born charges. A mode's diffusivity sums its couplings to the others by the heat flux, and we gave that sum's delta function a Gaussian's standard deviation of 1.2 meV, which is four spacings of the lower half of the modes. The modes have Bose–Einstein statistics, and the structure is frozen at every temperature. Anharmonicity, the long free paths of sound waves, any electrons' heat and a film's interfaces are left out.", "known_error": "It usually reads low, and it failed its check on films. For about 55 bulk oxide glasses at room temperature, it gave a median 0.8 of the measured value, and 0.65 to 1.1 for eight in ten. About a quarter of those were measured as diffusivities, which we multiplied by our own heat capacities. For 19 oxide and nitride films the median was 0.8 too, but that range was 0.5 to 1.6, and it predicted the changes between one laboratory's films no better than assuming none. In–Zn and In–Ga–Zn oxides read 0.45 to 0.75, and no oxide of Hf or Zr could be checked. Other temperatures are nearly unchecked, and the cold values can be much lower still, as Si₃N₄'s was at 100 K.", "at_300_k_w_per_m_k": 1.13, "along_x_y_and_z_at_300_k_w_per_m_k": [1.06, 1.21, 1.13], "by_temperature_w_per_m_k": {"100 K": 0.509, "150 K": 0.746, "200 K": 0.92, "250 K": 1.05, "300 K": 1.13, "400 K": 1.25, "500 K": 1.31, "600 K": 1.35}}, "dielectric_response": {"method": "Perturbation theory in r²SCAN+rVV10 by our DFT code, on a shifted 2×2×2 mesh, with the ions' part from the harmonic modes at Γ. One soft mode can dominate that part in a cell.", "known_error": "These weren't themselves checked against measurements. In 356 oxide cells both constants were a median 2% above those of a method in VASP, whose static constant erred by about 25% against measured oxides. That one was 1.6 to 1.8 times too high for five of nine films with much La or Zr, and only 0.4 to 0.6 of the four highest measured constants, those of Nb₂O₅, SrTa₂O₆, LaLuO₃ and a bismuth borate.", "electronic_dielectric_constant": 4.1, "static_dielectric_constant": 19.0, "mean_born_charges_e": {"Al": 3.09, "O": -2.34, "Zr": 4.92}}, "run_times": ["r²SCAN+rVV10 relaxation, perturbation theory with a field and Allen–Feldman sums in our DFT code (104 atoms): 538 s on 16 vCPUs (AMD EPYC)."]}